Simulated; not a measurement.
{"formula": "Cr3C2", "space_group": "Pnma", "property": "the elastic constants, and the bulk, shear and Young's moduli", "method": {"name": "small strains, starting from the crystal as relaxed in r²SCAN+rVV10", "program": "our DFT code", "run_in": "r²SCAN+rVV10", "as_run": ["Our DFT code strained the relaxed crystal, in r²SCAN+rVV10."], "in_general": "The cell is strained slightly along each independent direction, its atoms are relaxed, and the elastic constants are read from the stresses, in the ground state's own method and magnetic order. The moduli are Hill's means for a dense polycrystal at 0 K. They say how a perfect crystal gives at first, and nothing of when it yields or breaks. Our DFT code, VASP or ABINIT gives the forces and stresses, and our own scripts fit the constants to them. Outside our DFT code they also relax the atoms, and they correct VASP's stress for its cutoff."}, "notes": ["Our DFT code strained the relaxed crystal, in r²SCAN+rVV10."], "structure": {"cell": {"a": 5.525, "b": 2.79, "c": 11.467}, "sites": [["Cr", "4c", 0.0216, 0.25, 0.0972], ["Cr", "4c", 0.1824, 0.25, 0.7269], ["Cr", "4c", 0.3677, 0.25, 0.9304], ["C", "4c", 0.0968, 0.25, 0.2941], ["C", "4c", 0.2347, 0.25, 0.5463]], "relaxed_in": "r²SCAN+rVV10", "starting_structure": "a measured one from the Crystallography Open Database"}, "values": {"bulk_modulus_in_GPa": 242, "shear_modulus_in_GPa": 170, "Young's_modulus_in_GPa": 414}, "notes_on_the_results": {"notes": ["Elastic constants in GPa (atoms relaxed under strains of about 2%, x along a and y in the plane of a and b): C₁₁ = 358, C₁₂ = 149, C₁₃ = 154, C₂₂ = 563, C₂₃ = 127, C₃₃ = 427, C₄₄ = 213, C₅₅ = 137, C₆₆ = 226.", "A polycrystal, by Hill's mean: bulk modulus 242 GPa, shear modulus 170 GPa, Young's modulus 414 GPa, Poisson's ratio 0.22."]}, "run_times": {"this_calculation": ["Our DFT code, r²SCAN+rVV10 relaxation in a fixed cell for the elastic constants, 7 runs (20 atoms, 1,452 k-points, spin-polarised): from 18 min (4 steps) to 96 min (8 steps) on 16 vCPUs, summing to 5.8 h."]}}